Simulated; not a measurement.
{"formula": "TlCaTeI", "space_group": "R3m", "property": "relaxed structure and formation energy", "method": {"name": "r²SCAN+rVV10", "program": "our DFT code", "known_error": "On layered crystals in our tests, it missed measured formation enthalpies by 0.08 eV per atom and volumes by 1.9% on average. Its competing phases and elements may have used any of our builds. Put on one zero, their energies agreed within 0.13 meV per atom in nine of ten, but about one magnetic run in fifty ended in another state."}, "notes": ["A learned potential took the relaxation's first steps, and DFT finished it. No distortion of lower symmetry was looked for, except any that an order of spins or orbitals brings, so the crystal may be unstable against one.", "The values with spin–orbit coupling rest on a further run, with no atom moved. All the others leave it out. In our tests on six compounds, our DFT code and VASP differed by 0.01 eV per atom on average in the coupling's effect on the formation energy.", "The hull is built from a list of measured and predicted phases of these elements, in the same method. Most of those were relaxed by a learned potential and then loosely by DFT, which in a few left the potential's cell as it was.", "Without spin–orbit coupling, which lowers free atoms of Tl, Pb, Bi and Po, the cohesive energy is too high.", "Our list of phases has no other structure of this formula, so none was compared.", "Without spin–orbit coupling, the gap in r²SCAN+rVV10 of a halide of Tl or Pb is typically about 10% too narrow.", "With spin–orbit coupling a gap in r²SCAN+rVV10 is usually too narrow, so it needn't be nearer the real one than the gap without."], "values": {"formation_energy_eV_per_atom": -1.292, "energy_above_hull_meV_per_atom": 34, "cohesive_energy_eV_per_atom": 3.42, "band_gap_eV": 2.29, "gap_is_direct": false, "least_direct_gap_eV": 2.8, "density_g_per_cm3": 5.57, "volume_Å3_per_atom": 37.17, "magnetic_order": "none", "formation_energy_with_spin_orbit_eV_per_atom": -1.252, "band_gap_with_spin_orbit_eV": 1.83, "least_direct_gap_with_spin_orbit_eV": 2.47, "dimensions_of_bonding": 2, "is_polar": true, "nearest_neighbours_Å": {"Ca–Te": 3.12, "Ca–I": 3.21, "Tl–Te": 3.27}, "neighbours": {"Tl": "3 Te at 3.27 Å [TlTe₃ trigonal pyramid]", "Ca": "3 Te at 3.12 Å and 3 I at 3.21 Å [CaTe₃I₃ octahedron]", "Te": "3 Ca at 3.12 Å and 3 Tl at 3.27 Å", "I": "3 Ca at 3.21 Å"}, "lowest_mixture_of_other_formulas": [{"formula": "CaTe", "space_group": "Fm-3m", "share_of_atoms": 0.5, "formation_energy_eV_per_atom": -1.927, "structure_is_from": "the Materials Project"}, {"formula": "TlI", "space_group": "Cmcm", "share_of_atoms": 0.5, "formation_energy_eV_per_atom": -0.724, "structure_is_from": "the Materials Project"}], "energy_above_that_mixture_meV_per_atom": 34}, "structure": {"cell": {"a": 4.51, "c": 25.328}, "sites": [["Tl", "3a", 0, 0, 0], ["Ca", "3a", 0, 0, 0.1878], ["Te", "3a", 0, 0, 0.5886], ["I", "3a", 0, 0, 0.7801]], "relaxed_in": "r²SCAN+rVV10", "before_relaxation": {"source": "a calculated one from the Alexandria database", "space_group": "R3m", "cell": {"a": 4.583, "c": 25.93}, "sites": [["Tl", "3a", 0, 0, 0], ["Ca", "3a", 0, 0, 0.1911], ["Te", "3a", 0, 0, 0.5905], ["I", "3a", 0, 0, 0.7857]]}}, "notes_on_the_results": {"notes": ["Through its 3 Te, Tl shares edges with 3 Ca, and corners with 6 Tl (Tl–Te–Tl 87°) and 3 Ca. Through its 3 Te and 3 I, Ca shares edges with 3 Tl and 6 Ca, and corners with 3 Tl.", "The strongest bonds, judged by their lengths, form layers, and the shortest contact between those is Tl–I at 3.88 Å.", "The formation energy is relative to hcp Tl, fcc Ca, trigonal Te and solid I₂.", "No moments survive from a start with parallel spins.", "The band gap is indirect, from the zone-boundary point k = (0, 0, 1.5) to a point near k = (0.32, 0.32, 1.39). The least direct gap lies at the zone-boundary point k = (0, 0, 1.5). Here k is in the reciprocal axes of the conventional cell."]}, "run_times": {"relaxation_and_ground_state": ["The learned potential PET-MAD, first guess at the structure, which DFT may not use (4 atoms): 10 s on 4 vCPUs (AMD EPYC).", "Our DFT code, r²SCAN+rVV10 single point, 2 runs (4 atoms): 7 s (49 k-points) and 11 s (64 k-points, spin-polarised) on 4 vCPUs (Intel Xeon).", "Our DFT code, r²SCAN+rVV10 relaxation, 2 runs (4 atoms): 14 s (64 k-points, 7 steps) and 17 s (256 k-points, 2 steps) on 4 vCPUs (Intel Xeon).", "Our DFT code, r²SCAN+rVV10 single point with band energies, 4 runs (4 atoms, 64 k-points): from 8 s (bands at 20 k-points) to 15 s (bands at 49 k-points) on 4 vCPUs (Intel Xeon), summing to 44 s.", "Our DFT code, r²SCAN+rVV10+SOC single point with band energies (4 atoms, 49 k-points, bands at 9 k-points): 14 s on 4 vCPUs (Intel Xeon).", "Our DFT code, r²SCAN+rVV10+SOC single point with band energies (4 atoms, 49 k-points, with a search for the band edges over many further k-points): 11 s on 16 vCPUs (Intel Xeon).", "Together these used 11 vCPU-minutes."]}}